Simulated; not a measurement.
{"material": "amorphous Si₀.₆Al₀.₄O₁.₁N₀.₄₇ on GaN", "family": "amorphous insulators on GaN and silicon carbide", "design": {"channel": "GaN", "host": "Si", "guest": "Al", "share": 0.4, "nitrogen": 0.3}, "what": "one cell of amorphous Si₀.₆Al₀.₄O₁.₁N₀.₄₇", "formula": "Al19N23O52Si29", "method": "Quenched from the melt with the learned potential PET-MAD, which also gave the vibrations, and relaxed with its cell in r²SCAN (our DFT code). The gap with vibrations is from one snapshot, so its difference from the gap at rest is noisy. A gap is at Γ. It passes over one filled level for every 20 anions, and up to as many empty ones that are spread over fewer than ten atoms. The optical permittivity is from r²SCAN in VASP.", "check_against_measurements": {"summary": "Barriers for holes were compared with 18 photoemission values from three groups, mostly of simple oxides on GaN. A change of insulator within one group's values was 0.63 eV off, against 1.03 eV for predicting no change, but among the metal oxides alone it was hardly better than predicting no change. Barriers for electrons failed the same check (1.6 eV off, no better than no change), and oxynitrides, the interface's own dipole and the other properties are unchecked.", "properties": {"barrier for holes": {"bar": "missed, with an error in a change of 0.63 eV, where 0.5 was allowed and predicting no change gives 1.03", "least_change_taken_as_resolved": "0.65 eV"}}, "failed": {"barrier for electrons": "an error in a change of 1.63 eV, against a bar of 0.50 and 1.60 for predicting no change"}}, "known_limit": "Against 12 measured cases on GaN and SiC, ten of this method's conduction edges were within about 0.8 eV, as often high as low. MgO's was about 3 eV too low, and that of an oxide of Al and Ti 1.5 eV too high. So a change in the barrier for electrons between insulators was no better than predicting none.", "caveats": ["By our own rule, a cell is partly crystallised if its cations' strongest Bragg peak is over half a perfect crystal's. Glassy ones have 0.15 to 0.4 of it, and some lie between.", "The hybrid's gaps of these glasses can miss those of real films by about 2 eV either way. Silica's is 9.9 eV against a measured 8.9 (Afanas'ev and Stesmans, 2000), and MgO's barriers on GaN are 2.3 eV for holes and 0.1 for electrons, against a measured 1.2 and 2.8 (Supardan and colleagues, 2019)."], "quench_ps": 13.8, "partly_crystallised": false, "density_g_cm3": 2.734, "optical_permittivity_zz": 2.902, "gap_ev": {"r2scan": 4.13, "hse06": 5.059, "dielectric_dependent_pbe0": 6.666, "dielectric_dependent_pbe0_with_vibrations": 6.307}, "cations": {"Al": {"anions_around": 4.263, "median_bond_angstrom": 1.862}, "Si": {"anions_around": 3.966, "median_bond_angstrom": 1.664}}, "largest_force_left_ev_angstrom": 0.026, "structure_from_learned_potential": {"lattice_angstrom": [[11.522, 0.0, 0.0], [0.0, 11.522, 0.0], [0.0, 0.0, 11.522]], "sites_fractional": [["Al", 0.3044, 0.0406, 0.2865], ["O", 0.4242, 0.3773, 0.4397], ["O", 0.5255, 0.7999, 0.239], ["N", 0.7132, 0.1832, 0.2195], ["Si", 0.1895, 0.4112, 0.0052], ["Al", 0.507, 0.2475, 0.8865], ["O", 0.7743, 0.8267, 0.0087], ["Si", 0.5348, 0.3211, 0.5052], ["Si", 0.1465, 0.4417, 0.2676], ["Si", 0.026, 0.3367, 0.4874], ["Si", 0.2323, 0.1825, 0.0841], ["O", 0.5891, 0.0136, 0.378], ["O", 0.0178, 0.0275, 0.8569], ["O", 0.9109, 0.416, 0.4669], ["O", 0.1006, 0.1579, 0.0499], ["Al", 0.3168, 0.6544, 0.0695], ["Si", 0.5606, 0.8726, 0.6535], ["N", 0.0633, 0.8276, 0.7332], ["Al", 0.5543, 0.6759, 0.5312], ["Si", 0.3709, 0.6085, 0.7176], ["N", 0.4846, 0.9106, 0.77], ["Si", 0.9546, 0.0596, 0.4854], ["O", 0.6543, 0.3416, 0.4157], ["N", 0.2531, 0.1859, 0.2343], ["N", 0.6788, 0.7716, 0.4192], ["O", 0.6396, 0.2547, 0.8132], ["O", 0.5861, 0.3894, 0.1984], ["Si", 0.7537, 0.531, 0.8905], ["O", 0.7738, 0.3235, 0.6335], ["N", 0.8275, 0.0362, 0.413], ["O", 0.2015, 0.1927, 0.7889], ["N", 0.2478, 0.9612, 0.8165], ["O", 0.1634, 0.6601, 0.0653], ["Si", 0.9296, 0.8509, 0.666], ["O", 0.6144, 0.7397, 0.6639], ["O", 0.6923, 0.507, 0.0096], ["O", 0.8523, 0.8808, 0.7982], ["N", 0.3058, 0.0716, 0.0083], ["O", 0.4962, 0.6265, 0.3881], ["Al", 0.867, 0.0375, 0.8467], ["Si", 0.4929, 0.1021, 0.4185], ["N", 0.096, 0.325, 0.3564], ["N", 0.2959, 0.4515, 0.2726], ["Si", 0.8826, 0.2257, 0.6645], ["Si", 0.9595, 0.3608, 0.8974], ["Si", 0.3985, 0.851, 0.2155], ["O", 0.9622, 0.7201, 0.9424], ["Al", 0.3715, 0.5236, 0.3964], ["Al", 0.2317, 0.93, 0.0675], ["Si", 0.8386, 0.7698, 0.8982], ["O", 0.1722, 0.974, 0.2056], ["O", 0.5614, 0.3819, 0.6261], ["O", 0.493, 0.2153, 0.3093], ["N", 0.3575, 0.0573, 0.4367], ["O", 0.6606, 0.9525, 0.6004], ["Al", 0.0865, 0.1745, 0.2934], ["O", 0.9632, 0.2918, 0.7638], ["O", 0.6838, 0.4801, 0.7758], ["Si", 0.2896, 0.1048, 0.8511], ["Al", 0.3475, 0.8981, 0.4788], ["O", 0.1171, 0.4185, 0.1272], ["N", 0.7186, 0.5748, 0.5372], ["O", 0.6645, 0.6172, 0.2287], ["O", 0.2797, 0.3014, 0.0259], ["Al", 0.6843, 0.1508, 0.064], ["Al", 0.4689, 0.0484, 0.0541], ["O", 0.8806, 0.473, 0.8826], ["Al", 0.3495, 0.3057, 0.3015], ["Si", 0.3524, 0.8666, 0.7747], ["N", 0.8149, 0.0668, 0.9989], ["O", 0.1109, 0.64, 0.6149], ["N", 0.4595, 0.5775, 0.0715], ["O", 0.4222, 0.9975, 0.1927], ["Si", 0.1693, 0.764, 0.6472], ["O", 0.825, 0.1193, 0.7295], ["Si", 0.6233, 0.283, 0.2755], ["O", 0.902, 0.2788, 0.992], ["Si", 0.6603, 0.3544, 0.7223], ["Al", 0.9507, 0.1584, 0.0692], ["N", 0.7673, 0.6655, 0.8356], ["Si", 0.7966, 0.6896, 0.4704], ["Si", 0.8221, 0.0845, 0.2722], ["O", 0.0769, 0.0429, 0.4029], ["O", 0.9826, 0.7383, 0.1671], ["Si", 0.4272, 0.5107, 0.9461], ["O", 0.6146, 0.9913, 0.0576], ["Al", 0.5988, 0.5265, 0.1267], ["Al", 0.7427, 0.6591, 0.6807], ["O", 0.4687, 0.3878, 0.9044], ["Al", 0.1449, 0.8962, 0.3432], ["N", 0.9474, 0.1416, 0.2247], ["Al", 0.769, 0.4285, 0.5014], ["O", 0.2714, 0.5076, 0.7078], ["O", 0.7873, 0.9591, 0.2037], ["N", 0.3067, 0.8575, 0.3315], ["O", 0.4709, 0.8326, 0.5423], ["Si", 0.5976, 0.7044, 0.3101], ["O", 0.282, 0.515, 0.9686], ["O", 0.2537, 0.5518, 0.4807], ["Si", 0.0538, 0.7384, 0.046], ["O", 0.0768, 0.5628, 0.2953], ["O", 0.1122, 0.8672, 0.9854], ["O", 0.5324, 0.1846, 0.5272], ["N", 0.9658, 0.2016, 0.5434], ["Si", 0.7497, 0.9476, 0.0701], ["N", 0.2936, 0.74, 0.7315], ["O", 0.54, 0.1862, 0.0247], ["N", 0.3381, 0.8133, 0.0878], ["Al", 0.6986, 0.9406, 0.4523], ["O", 0.8789, 0.6523, 0.3634], ["O", 0.2149, 0.8549, 0.5474], ["Al", 0.1278, 0.3188, 0.7488], ["O", 0.9543, 0.968, 0.593], ["O", 0.0546, 0.7853, 0.3719], ["O", 0.4435, 0.5992, 0.8363], ["Si", 0.0007, 0.6807, 0.2987], ["O", 0.4486, 0.5962, 0.6041], ["Si", 0.1045, 0.9211, 0.8408], ["Si", 0.1831, 0.5178, 0.5943], ["N", 0.1014, 0.3905, 0.8921], ["O", 0.4183, 0.1465, 0.823], ["N", 0.1117, 0.3885, 0.6011], ["N", 0.8546, 0.7483, 0.5965]]}, "structure_after_r2scan": {"lattice_angstrom": [[11.509, -0.088, 0.068], [-0.088, 11.453, 0.185], [0.068, 0.185, 11.435]], "sites_fractional": [["Al", 0.3056, 0.0404, 0.2849], ["O", 0.4243, 0.3787, 0.4389], ["O", 0.5336, 0.8036, 0.2314], ["N", 0.7138, 0.1884, 0.2177], ["Si", 0.1905, 0.4121, 0.001], ["Al", 0.5072, 0.2541, 0.8887], ["O", 0.7749, 0.8276, 0.0179], ["Si", 0.5328, 0.3207, 0.5068], ["Si", 0.1481, 0.4418, 0.2651], ["Si", 0.0257, 0.3365, 0.4845], ["Si", 0.2329, 0.1815, 0.0809], ["O", 0.5868, 0.0156, 0.3852], ["O", 0.019, 0.028, 0.852], ["O", 0.9115, 0.4151, 0.4593], ["O", 0.1017, 0.1543, 0.0463], ["Al", 0.3173, 0.6528, 0.0717], ["Si", 0.5626, 0.8648, 0.6594], ["N", 0.0624, 0.827, 0.734], ["Al", 0.5579, 0.6735, 0.5285], ["Si", 0.3673, 0.6104, 0.7103], ["N", 0.4876, 0.9036, 0.7769], ["Si", 0.9522, 0.0607, 0.4877], ["O", 0.6543, 0.3394, 0.4163], ["N", 0.2556, 0.1878, 0.2311], ["N", 0.6802, 0.7719, 0.4183], ["O", 0.6454, 0.2628, 0.8224], ["O", 0.5763, 0.3922, 0.2029], ["Si", 0.7543, 0.5285, 0.8938], ["O", 0.7754, 0.3265, 0.6337], ["N", 0.8256, 0.0379, 0.4157], ["O", 0.2062, 0.1948, 0.7868], ["N", 0.2498, 0.9622, 0.8119], ["O", 0.1628, 0.6582, 0.0624], ["Si", 0.9255, 0.8467, 0.6706], ["O", 0.6114, 0.7298, 0.6664], ["O", 0.6929, 0.4889, 0.0118], ["O", 0.8514, 0.8793, 0.8027], ["N", 0.3059, 0.0698, 0.0072], ["O", 0.5001, 0.6274, 0.3834], ["Al", 0.8682, 0.0362, 0.8479], ["Si", 0.4889, 0.1021, 0.4224], ["N", 0.0988, 0.3223, 0.355], ["N", 0.2977, 0.4572, 0.2687], ["Si", 0.8814, 0.2261, 0.6662], ["Si", 0.9603, 0.3634, 0.8948], ["Si", 0.4029, 0.8486, 0.2159], ["O", 0.959, 0.718, 0.9458], ["Al", 0.3716, 0.5266, 0.3955], ["Al", 0.2298, 0.9274, 0.0747], ["Si", 0.8344, 0.7689, 0.9063], ["O", 0.176, 0.9699, 0.2162], ["O", 0.5608, 0.3789, 0.6283], ["O", 0.4916, 0.2149, 0.3118], ["N", 0.3539, 0.0532, 0.4364], ["O", 0.6653, 0.9456, 0.6056], ["Al", 0.0882, 0.1719, 0.2946], ["O", 0.9632, 0.2897, 0.7652], ["O", 0.6885, 0.4876, 0.7698], ["Si", 0.2933, 0.1052, 0.8491], ["Al", 0.353, 0.8939, 0.4784], ["O", 0.1195, 0.4165, 0.125], ["N", 0.7153, 0.5714, 0.537], ["O", 0.6685, 0.6197, 0.2227], ["O", 0.2805, 0.302, 0.0185], ["Al", 0.6859, 0.1555, 0.0615], ["Al", 0.469, 0.0498, 0.0516], ["O", 0.8815, 0.475, 0.8739], ["Al", 0.3534, 0.3101, 0.2948], ["Si", 0.3532, 0.865, 0.7759], ["N", 0.8182, 0.0688, 0.0005], ["O", 0.1062, 0.6415, 0.6123], ["N", 0.4637, 0.5824, 0.0647], ["O", 0.4239, 0.9979, 0.1924], ["Si", 0.1643, 0.7659, 0.6434], ["O", 0.819, 0.1189, 0.732], ["Si", 0.6225, 0.2837, 0.2755], ["O", 0.9019, 0.2838, 0.9957], ["Si", 0.6629, 0.3585, 0.7218], ["Al", 0.9522, 0.1597, 0.0691], ["N", 0.7588, 0.6674, 0.8457], ["Si", 0.7963, 0.6888, 0.4744], ["Si", 0.8211, 0.0875, 0.2737], ["O", 0.0753, 0.0445, 0.408], ["O", 0.9826, 0.7378, 0.1686], ["Si", 0.4289, 0.5173, 0.9409], ["O", 0.615, 0.9954, 0.0537], ["Al", 0.5985, 0.528, 0.1251], ["Al", 0.7364, 0.6455, 0.6882], ["O", 0.4688, 0.3951, 0.8964], ["Al", 0.1538, 0.8878, 0.3642], ["N", 0.9488, 0.1424, 0.2252], ["Al", 0.7705, 0.4297, 0.4955], ["O", 0.2658, 0.5093, 0.7055], ["O", 0.7808, 0.9621, 0.2088], ["N", 0.3147, 0.8466, 0.3349], ["O", 0.4732, 0.8317, 0.5469], ["Si", 0.6034, 0.7064, 0.3051], ["O", 0.2838, 0.519, 0.9672], ["O", 0.2507, 0.5577, 0.4754], ["Si", 0.0533, 0.7365, 0.0463], ["O", 0.0748, 0.5596, 0.2932], ["O", 0.1118, 0.8683, 0.9863], ["O", 0.525, 0.1832, 0.532], ["N", 0.9639, 0.2015, 0.5453], ["Si", 0.7484, 0.9499, 0.0739], ["N", 0.2922, 0.7438, 0.7209], ["O", 0.5394, 0.1912, 0.0281], ["N", 0.3385, 0.8122, 0.0899], ["Al", 0.6975, 0.9401, 0.4551], ["O", 0.8773, 0.6491, 0.3667], ["O", 0.2061, 0.8574, 0.5346], ["Al", 0.1293, 0.3198, 0.7469], ["O", 0.9486, 0.9665, 0.5966], ["O", 0.0545, 0.7793, 0.375], ["O", 0.4421, 0.6069, 0.8277], ["Si", 0.0005, 0.6776, 0.3008], ["O", 0.4445, 0.5928, 0.5958], ["Si", 0.1054, 0.9222, 0.8383], ["Si", 0.1788, 0.5208, 0.5906], ["N", 0.1025, 0.3932, 0.8879], ["O", 0.424, 0.1488, 0.8236], ["N", 0.1086, 0.3899, 0.598], ["N", 0.8522, 0.7417, 0.6032]]}, "run_times": ["r²SCAN and HSE06 on the channel's crystal in our DFT code (4 atoms): 11 s on 16 vCPUs (Intel Xeon).", "melt, quench and vibrations of the glass with PET-MAD, 6 runs (123 atoms): 1,863 to 3,898 s each on 4 vCPUs (AMD EPYC).", "r²SCAN relaxation of the glass in our DFT code, 6 runs (123 atoms): 107 to 436 s each on 16 vCPUs (AMD EPYC, Intel Xeon).", "levels of the glass in our DFT code, once with HSE06 and twice with dielectric-dependent PBE0, 6 runs (123 atoms): 166 to 406 s each on 16 vCPUs (AMD EPYC, Intel Xeon).", "melt and quench of the insulator on the channel with PET-MAD, 10 runs (304 atoms): 1,419 to 1,683 s each on 16 vCPUs (AMD EPYC).", "r²SCAN relaxation of the stack in our DFT code, 10 runs (394 atoms): 332 to 1,007 s each on 16 vCPUs (Intel Xeon)."]}